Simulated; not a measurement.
{"formula": "La3Mg3Ir2Pt", "space_group": "P-62m", "property": "plasma frequency and Fermi velocity", "method": {"name": "r²SCAN", "program": "The DFT code and BoltzTraP2 26.3.1", "known_error": "In our tests on 28 metals, its plasma frequencies missed the measured ones by 13% in the median and were mostly too high, most of all in the magnets Fe and FeSn, at 1.7 and 2.6 times the measured."}, "notes": ["BoltzTraP2 interpolated the bands from 528 irreducible k-points. The sums over the Fermi surface are at 300 K, without spin–orbit coupling. The plasma frequency is Drude's, unscreened. All electrons are taken to have one mean free path λ, which isn't calculated. Correlations that make electrons heavier are left out."], "structure": {"cell": {"a": 7.559, "c": 4.133}, "sites": [["La", "3f", 0.4215, 0, 0], ["Mg", "3g", 0.7632, 0, 0.5], ["Ir", "2d", "1/3", "2/3", 0.5], ["Pt", "1a", 0, 0, 0]], "relaxed_in": "r²SCAN", "starting_structure": "a calculated one from the Open Quantum Materials Database"}, "values": {"plasma_frequency_eV": 2.56, "rms_fermi_velocity_1e5_m_per_s": 3.51, "resistivity_times_mean_free_path_1e-16_ohm_m2": 28.9, "lowest_plasma_frequency_eV": 2.13, "highest_plasma_frequency_eV": 3.24, "resistivity_times_mean_free_path_along_best_axis_1e-16_ohm_m2": 17.2, "resistivity_times_mean_free_path_along_worst_axis_1e-16_ohm_m2": 43.9}, "ground_state": {"method": "r²SCAN", "program": "dft", "energy_above_hull_meV_per_atom": 0, "magnetic_order": "none"}, "notes_on_the_results": {"notes": ["The plasma frequency is 2.13 eV in the ab plane and 3.24 along c, with a root mean square of 2.56. On their own k-mesh, these sums have 0.46 states per eV and atom at the Fermi level.", "The resistivity times λ is 43.9 × 10⁻¹⁶ Ω m² in the ab plane and 17.2 along c, with a harmonic mean of 28.9."]}, "run_times": {"this_property": ["r²SCAN single point with band energies (9 atoms, 270 k-points, bands at 42 k-points): 24 s on 4 vCPUs (AMD EPYC).", "r²SCAN single point with band energies, 6 runs (9 atoms, 270 k-points): from 13 s (bands at 108 k-points) to 30 s (bands at 320 k-points) on 16 vCPUs (AMD EPYC), summing to 2.2 min.", "BoltzTraP2, band interpolation and Boltzmann transport, 4 runs (9 atoms): from 4 s (6 bands, 42 irreducible k-points) to 7 s (7 bands, 528 irreducible k-points) on 4 vCPUs (AMD EPYC), summing to 20 s.", "Together these used 38 vCPU-minutes."]}}